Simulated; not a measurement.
{"formula": "YPt5Si2", "space_group": "Immm", "property": "optical response and colour of a metal", "method": {"name": "r²SCAN", "program": "dft", "known_error": "In our tests on 21 metals, its reflectance near 633 nm missed the measured one by 4 percentage points in the median, but by 19 to 28 in copper, TiN and AuAl₂, and in an earlier test by 38 in VN."}, "notes": ["The spectrum is that of independent particles, without local fields or spin–orbit coupling. The free electrons' damping isn't calculated, but taken as 0.1 eV. The transitions between bands are smeared by 0.1 eV, and their lifetimes, which would smooth peaks and dips, are left out.", "A reflectance is a flat surface's at normal incidence, and the colour is that of its mirror reflection in daylight. They and ε are means over polarisations. The film is free-standing and has that mean ε, and the sunlight is AM1.5G. The sphere is far smaller than the wavelength, and a value for a range is a mean over photon energy.", "The lowest plasmon is taken as the first energy at which ε₁ rises through zero with an ε₂ under 2, or under 5 if that zero is sharp. The strongest peak of energy loss can lie far higher. Over 8 eV ε₁ often grazes zero, so the plasmon can be many eV wide, and another zero could have counted. Its energy hasn't been tested against measurement."], "structure": {"cell": {"a": 3.885, "b": 6.987, "c": 9.704}, "sites": [["Y", "2a", 0, 0, 0], ["Pt", "2d", 0.5, 0, 0.5], ["Pt", "8l", 0, 0.2025, 0.3526], ["Si", "4j", 0.5, 0, 0.2534]], "relaxed_in": "r²SCAN", "starting_structure": "a calculated one from the Alexandria database"}, "values": {"unscreened_plasma_energy_of_free_electrons_eV": 3.62, "least_unscreened_plasma_energy_over_polarisations_eV": 3.17, "polarisation_of_plasmon_and_onset": "along b", "lowest_plasmon_eV": 17.67, "interband_onset_eV": null, "reflectance_percent": {"450 nm": 50, "550 nm": 53, "633 nm": 54, "650 nm": 54}, "permittivity_at_633_nm": {"ε1": 0.72, "ε2": 22}, "interband_ε2": {"0.5 eV": 39, "0.75 eV": 34, "1 eV": 35, "1.25 eV": 33, "1.5 eV": 27, "2 eV": 21, "3 eV": 12, "5 eV": 7.5}, "colour_CIELAB": {"L*": 78, "a*": 0, "b*": 3, "C*": 3}, "sunlight_absorbed_by_an_opaque_piece_percent": 44, "daylight_through_a_10_nm_film_percent": 24, "width_of_hyperbolic_range_eV": 0.0, "absorption_of_a_small_sphere_in_water_um2_per_um3": {"400 to 700 nm": 16, "700 to 1350 nm": 4.9}, "mean_interband_ε2_from_800_to_2500_nm": 34}, "ground_state": {"method": "r²SCAN", "program": "dft", "energy_above_hull_meV_per_atom": 53, "magnetic_order": "none"}, "notes_on_the_results": {"notes": ["The free electrons' plasma energy is 3.62 eV (3.2 along a, 4.0 along b and 3.6 along c). The plasmon is given for light polarised along b, where the crystal conducts best. That polarisation's ε₁ first rises through zero at 0.83 eV, but with an ε₂ of 36 that is too damped to count as a plasmon. The lowest zero that is sharp, or has little loss, is the plasmon at 17.67 eV.", "For light polarised along b, the ε₂ of the transitions between bands is already over 1 at 0.3 eV, the lowest energy that is looked at, so no onset is given. A clear window, in which it stays under 1 just above the plasmon, is looked for only where the plasmon lies under 5 eV.", "At 633 nm, by axis, ε is 3.7 + 21i along a, −2.0 + 25i along b and 0.40 + 19i along c. Depending on the polarisation, it reflects 52% along a, 59% along b and 52% along c, a contrast of 7 points.", "The absorption of a small sphere of it in water has no strong, clear peak between 0.5 and 5 eV, but rises to 52 μm² per μm³ by 5 eV. The sphere's plasmon needs ε₁ near −3.5 and a small ε₂.", "From 1.16 eV to 3.68 eV, ε₁ is negative for one polarisation and positive for another, and that is the widest of several such stretches. But to count as hyperbolic it has to be larger in size than ε₂ in both, and no such range is 0.05 eV wide. Within that stretch it comes nearest at 2.55 eV, where ε is 2.9 + 14i along a, −3.0 + 15i along b and −1.3 + 15i along c."]}, "run_times": {"this_property": ["r²SCAN single point with independent-particle optics (8 atoms, 540 k-points, 270-point k-mesh for the optics, 126 bands, k·p interpolation between the k-points): 81 s on 4 vCPUs (AMD EPYC)."]}}